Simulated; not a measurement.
{"formula": "ZnIn9Bi2", "space_group": "P4/mmm", "property": "relaxed structure and formation energy", "method": {"name": "r²SCAN", "program": "dft", "known_error": "On alloys and other crystals with few anions or none in our tests, it missed measured formation enthalpies by 0.05 eV per atom and volumes by 1.5% on average. Its competing phases and elements may have used any of our builds. Put on one zero, their energies agreed within 0.13 meV per atom in nine of ten, but about one magnetic run in fifty ended in another state."}, "notes": ["DFT took every step of the relaxation. No distortion of lower symmetry was looked for, except any that an order of spins or orbitals brings, so the crystal may be unstable against one.", "The hull is built from a list of measured and predicted phases of these elements, in the same method. Most of those were relaxed by a learned potential and then loosely by DFT, which in a few left the potential's cell as it was.", "Without spin–orbit coupling, which lowers free atoms of Tl, Pb, Bi and Po, the cohesive energy is too high.", "The states at the Fermi level are averaged over about 0.1 eV.", "A label such as In1 counts that element's sites, in the structure's order.", "The formation energy is relative to hcp Zn, tetragonal In and rhombohedral Bi.", "Our list of phases has no other structure of this formula, so none was compared."], "caution": "Some of these results are doubtful; see the notes after them.", "values": {"formation_energy_eV_per_atom": 0.052, "energy_above_hull_meV_per_atom": 92, "cohesive_energy_eV_per_atom": 2.25, "band_gap_eV": 0.0, "states_at_fermi_level_per_eV_per_atom": 0.45, "unenhanced_sommerfeld_coefficient_mJ_per_K2_per_mol_of_atoms": 1.07, "density_g_per_cm3": 7.83, "volume_Å3_per_atom": 26.82, "magnetic_order": "none", "formation_energy_with_spin_orbit_eV_per_atom": 0.044, "band_gap_with_spin_orbit_eV": 0.0, "states_at_fermi_level_with_spin_orbit_per_eV_per_atom": 0.47, "dimensions_of_bonding": 3, "is_polar": false, "nearest_neighbours_Å": {"In–In": 3.1, "Zn–In": 3.1, "In–Bi": 3.25}, "neighbours": {"Zn": "12 In (4 at 3.10 and 8 at 3.23 Å) [cuboctahedron]", "In1": "4 Zn at 3.10 Å and 8 In at 3.23 Å [cuboctahedron]", "In2": "4 In at 3.10 Å and 4 Bi at 3.34 Å", "In3": "4 Bi at 3.25 Å and 4 In at 3.33 Å", "In4": "8 In (4 at 3.10, 2 at 3.23 and 2 at 3.33 Å) and 2 Zn at 3.23 Å", "Bi": "8 In (4 at 3.25 and 4 at 3.34 Å)"}, "lowest_mixture_of_other_formulas": [{"formula": "In", "space_group": "Cmce", "share_of_atoms": 0.583, "formation_energy_eV_per_atom": -0.019, "lies_below_the_elements_reference": true, "structure_is_by_analogy": true}, {"formula": "InBi", "space_group": "F-43m", "share_of_atoms": 0.333, "formation_energy_eV_per_atom": -0.087, "structure_is_from": "the Materials Project"}, {"formula": "Zn", "share_of_atoms": 0.083}], "energy_above_that_mixture_meV_per_atom": 92}, "structure": {"cell": {"a": 4.377, "c": 16.799}, "sites": [["Zn", "1a", 0, 0, 0], ["In", "1c", 0.5, 0.5, 0], ["In", "2e", 0, 0.5, 0.5], ["In", "2h", 0.5, 0.5, 0.2912], ["In", "4i", 0, 0.5, 0.1417], ["Bi", "2g", 0, 0, 0.3495]], "relaxed_in": "r²SCAN", "before_relaxation": {"source": "a calculated one from the Alexandria database", "space_group": "P4/mmm", "cell": {"a": 4.685, "c": 15.033}, "sites": [["Zn", "1a", 0, 0, 0], ["In", "1c", 0.5, 0.5, 0], ["In", "2e", 0, 0.5, 0.5], ["In", "2h", 0.5, 0.5, 0.3332], ["In", "4i", 0, 0.5, 0.154], ["Bi", "2g", 0, 0, 0.3228]]}}, "notes_on_the_results": {"notes": ["The values with spin–orbit coupling rest on a further run, with no atom moved. All the others leave it out. The coupling's change in the states at the Fermi level is only rough, above all near a band's edge, since its tetrahedra aren't corrected for the bands' curvature.", "The crystal's relaxation moved far from the starting structure.", "Started from a learned potential's guess instead, DFT relaxes the crystal into another form, which isn't clearly lower.", "The InBi in the mixture lies 63 meV per atom below a measured form, which is in space group P4/nmm (COD 9008957).", "No lower state came from starting with parallel or opposed spins."]}, "run_times": {"relaxation_and_ground_state": ["The learned potential PET-MAD, first guess at the structure, which DFT may not use (12 atoms): 13 s on 4 vCPUs (AMD EPYC).", "r²SCAN single point, 14 runs (12 atoms): from 8 s (100 k-points, light settings) to 23 s (98 k-points, spin-polarised, light settings) on 4 vCPUs (AMD EPYC), summing to 3.2 min.", "r²SCAN single point, 8 runs (24 atoms, spin-polarised, light settings): from 9 s (75 k-points) to 23 s (64 k-points) on 16 vCPUs (AMD EPYC), summing to 1.8 min.", "r²SCAN relaxation, 5 runs (12 atoms): from 5 s (144 k-points, 2 steps) to 21 s (144 k-points, 10 steps) on 16 vCPUs (AMD EPYC), summing to 71 s.", "r²SCAN relaxation, 2 runs (12 atoms, 50 k-points): 22 s (8 steps) and 23 s (7 steps) on 4 vCPUs (AMD EPYC).", "r²SCAN single point with band energies (12 atoms, 243 k-points, bands at 100 k-points): 14 s on 16 vCPUs (AMD EPYC).", "r²SCAN single point with density of states (12 atoms, 98 k-points, 784-point k-mesh for the density of states): 13 s on 16 vCPUs (AMD EPYC).", "r²SCAN+SOC single point with density of states (12 atoms, 98 k-points, 784-point k-mesh for the density of states): 33 s on 16 vCPUs (AMD EPYC).", "Together these used 80 vCPU-minutes."]}}